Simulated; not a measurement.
{"formula": "Ca5Si2O8(CO3)", "space_group": "P2_1/c", "property": "point defect", "of": {"defect": "As on Si's site", "site": ["Si", "4e", 0.1044, 0.2497, 0.0266]}, "method": {"name": "HSE06 supercell at one k-point, with the atoms held where r²SCAN left them after a search in PBEsol, and corrected for its size", "program": "VASP 6.6.1, with our DFT code for the band gap and the permittivities, and pydefect 0.10.1 for the correction"}, "notes": ["Charges from +1 to −1 were calculated, in a supercell of 152 atoms whose images lie 12.4 Å apart. There, at one mean-value k-point, away from Γ, VASP relaxed twelve defect structures with PBEsol, and then, with r²SCAN, the best at each charge that the defect held. A relaxation stops, often at its first step in the second functional, once it is predicted to gain under 4 meV more in the first or 8 meV in the second, and that gain is counted. One that runs out of steps may have up to 50 meV left. The size correction (after Kumagai and Oba) uses a static permittivity of 8.6 to 11.8 by axis. Of two sites it is on the one that is lowest at a charge of +1, by 0.55 eV in PBEsol. Its other charges were started only there, and on another site its levels may differ.", "Only the nearest neighbours are listed, so longer bonds may be left out.", "The remaining notes are on the crystal's structure and ground state.", "The gap in r²SCAN is typically 20 to 30% too narrow, by our tests."], "caution": "Some of these results are doubtful; see the notes after them.", "structure": {"cell": {"a": 14.145, "b": 6.687, "c": 10.456, "beta": 101.35}, "sites": [["Ca", "4e", 0.0445, 0.0608, 0.2602], ["Ca", "4e", 0.111, 0.7418, 0.0323], ["Ca", "4e", 0.3262, 0.0082, 0.1333], ["Ca", "4e", 0.3308, 0.0086, 0.5458], ["Ca", "4e", 0.4264, 0.6599, 0.3595], ["Si", "4e", 0.1044, 0.2497, 0.0266], ["Si", "4e", 0.4434, 0.223, 0.3666], ["C", "4e", 0.2196, 0.6994, 0.3114], ["O", "4e", 0.0305, 0.1617, 0.8991], ["O", "4e", 0.0337, 0.1523, 0.6162], ["O", "4e", 0.1288, 0.7181, 0.2924], ["O", "4e", 0.1653, 0.0686, 0.1095], ["O", "4e", 0.17, 0.0766, 0.4769], ["O", "4e", 0.2638, 0.6974, 0.2141], ["O", "4e", 0.2703, 0.688, 0.4289], ["O", "4e", 0.3887, 0.1667, 0.7349], ["O", "4e", 0.4031, 0.505, 0.8607], ["O", "4e", 0.418, 0.1641, 0.9948], ["O", "4e", 0.4406, 0.7415, 0.1265]], "relaxed_in": "r²SCAN", "starting_structure": "a measured one from the Crystallography Open Database"}, "values": {"host_band_gap_eV": 6.39, "stable_charges": null, "transition_levels": [{"charges": "+1/-1", "above_valence_band_eV": null, "below_conduction_band_eV": null}]}, "ground_state": {"method": "r²SCAN", "program": "our DFT code", "energy_above_hull_meV_per_atom": 0, "magnetic_order": "none"}, "notes_on_the_results": {"notes": ["VASP then ran HSE06 on three of the defect's structures and on the perfect cell, with the atoms held. Those are the states that were stable in r²SCAN or might become so, and the hybrid hasn't tested any other charge. The valence-band top is the perfect cell's highest level, moved by r²SCAN's step from its k-point to the true top, and the gap of 6.4 eV is HSE06's by our DFT code.", "The study in r²SCAN has these doubts. At a charge of −1, but for the move of the conduction-band bottom to HSE06's, electrons are bound hardly more deeply than in the perfect crystal, if at all, and may lie on the host. So that charge isn't counted. Whether a charge more negative than +1 is stable isn't known, since that turns on an energy that this method can't give. The hybrid ran only on its structures, so a level beside a charge of −1 isn't settled here either.", "As the Fermi level rises through the gap, the defect's charge seems to go from +1 to −1. (+1/−1) isn't settled, and came out 4.12 eV above the valence-band top and 2.27 eV below the conduction-band bottom. It takes more than one electron at once (negative U), and there the charge 0 lies 0.32 eV higher.", "Counting from the valence-band top, the study from r²SCAN's energies, in the same gap, has (+1/−1) at 3.99 eV. Not all of that study's levels are settled.", "At a charge of +1, it has 4 O at 1.69 Å, where Si had 4 O at 1.63 Å. At a charge of −1, it has 4 O at 1.79 to 1.97 Å, where Si had 4 O at 1.63 Å, and lies 0.5 Å off the site.", "HSE06 often makes so wide a gap too narrow, by a few tenths of an eV or, in the widest, by over 2 eV, so levels may lie further from one edge or both than is given, and one just inside the true gap may be missed."], "on_the_method": {"known_error": "Twenty donors' levels were 0.13 eV from measured ones on average, but the eight deeper than 0.1 eV were 0.3 off and the worst 1.2."}}, "run_times": {"this_property": ["Our DFT code, r²SCAN single point (76 atoms, 12 k-points): 11 s on 16 vCPUs (AMD EPYC).", "Our DFT code, HSE06 single point with band energies (76 atoms, 9 k-points, bands at 1 k-point): 6.3 min on 32 vCPUs (AMD EPYC).", "Our DFT code, r²SCAN single point with band energies (76 atoms, 30 k-points, bands at 4 k-points): 28 s on 16 vCPUs (AMD EPYC).", "Our DFT code, r²SCAN DFPT Γ-point phonons, permittivity and Born charges with their ground state (76 atoms, 12 k-points, further k-points of its own for the field's response): 6.1 min on 16 vCPUs (AMD EPYC).", "pydefect, finite-size charge corrections, 13 runs: 2 to 3 s each on 4 vCPUs, summing to 31 s.", "Its runs, timed or not, include those on the perfect crystal, and the semilocal search for the defect's structures."]}}